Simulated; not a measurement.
{"step": "CH3C(C)OH* → CH3CC* + OH*", "face": "Ru(0001)", "about": "Part of a network of reactions for the thermal atomic layer deposition of Ru on itself. The slab was cut from the crystal at rev-vdW-DF2's lattice (a = 2.711, c = 4.276 Å), and is 6.4 Å thick, with its lowest 50% of atoms held. In rev-vdW-DF2's tests of this slab with Cl, CO and an adatom, a finer k-mesh than the energies' moved an energy of adsorption by up to 0.01 eV (0.5%), a wider cell (where the site was the same) by 0.01 eV (0.6%), and more held layers by 0.07 eV (3.3%), where the percentages are of those energies' mean size.", "method": "Plane-wave PAW DFT in our DFT code. rev-vdW-DF2 made the structures and vibrations, from starts that learned potentials proposed, and r²SCAN+rVV10, optB88-vdW and RPBE are single points on those structures. optB88-vdW is close kin to rev-vdW-DF2, so their agreement shows little, and RPBE has no dispersion, so it binds large fragments too weakly. A star marks what is adsorbed. Each fragment is alone in its cell on a clean face, where a film that grows is crowded and rough. Energies are electronic, with no zero-point energy unless they say so. The slab is Ru64, with its lowest 32 atoms held, in a cell of 1.02 nm² by 25 Å, with a dipole correction. Its k-mesh is 2×2 shifted for structures and 3×3 shifted for energies, which are extrapolated from a Gaussian smearing of 0.2 eV. Each energy had a search for lower electronic states. rev-vdW-DF2's also tested for a magnet, and the other methods have spin only where it found one. Wavenumbers are with the slab held still, so by the reduced mass the stretch of a bond to one of its atoms is too low, by up to about half where that atom is much the lighter. Reactants and products are each at their lowest found, and apart, from runs that aren't among those timed here. Atoms count as bonded within 1.22 times the sum of their covalent radii plus 0.1 Å, and hollows of different stacking aren't told apart.", "search": "The learned potential PET-MAD began 18 scans and 40 guesses with the bonds half made, and refined the lowest, which it also tried at 24 other places. Another learned potential climbed from 32 copies of the lowest tops. DFT tried 2 of the lowest paths, and a lower one may exist. Moves between sites and conformers are taken to be faster than the step. One calculator jumped between all these structures, which is the likely cause of any warning on its trajectory's energy.", "known_errors": ["Against 15 barriers of small molecules on Ru, Rh, Ir and NiAl, derived from measurements (three are those of functionals that match molecular beams, one of them RPBE), the mean absolute error was 0.41 eV (46% of the mean size) in rev-vdW-DF2, 0.50 (55%) in r²SCAN+rVV10, 0.35 (39%) in optB88-vdW and 0.16 (18%) in RPBE. On average rev-vdW-DF2 put the 7 from the gas 0.56 eV (77%) too low, the 5 splittings on the surface 0.29 eV (31%) too low and the 3 recombinations 0.28 eV (22%) too high. In rev-vdW-DF2, 29 differences between them of over 0.2 eV (0.87 on average) were 58% off, and 86% had the right sign. So rev-vdW-DF2 missed our pass mark (0.2 eV and 25%, with differences under 50% off and 85% right in sign). RPBE met it. Trends between faces are barely tested. No measured case had a halogen, a precursor or a large ligand, or was on Mo or a silicide.", "A random 162 steps were searched again on PET-MAD alone, about three times as hard and from another seed. In rev-vdW-DF2 its top was over 0.1 eV lower (about 14% of a typical barrier) in 24, and that much higher in 11. Only 10 of the lower ones were converged saddles that lead to the products, and those were at most 0.5 eV lower.", "As a test of the program alone, VASP made r²SCAN+rVV10 single points on the same structures for 1099 steps of smaller fragments without spin. Its barriers differed from our DFT code's by a mean 0.004 eV (0.6% of their mean size), and by at most 0.03."], "outcome": "The top is a saddle that was converged on DFT's forces, with a negative curvature along its mode. DFT relaxations from its two sides gave the structures before and after it. Those could stop at 0.05 eV/Å, so either may be a shelf and no true minimum.", "top_above_the_reactants_eV": {"rev-vdW-DF2": 0.6, "r²SCAN+rVV10": 0.58, "optB88-vdW": 0.59, "RPBE": 0.79, "range": "0.21 eV, 33% of their mean size (0.02 eV without RPBE)"}, "reaction_energy_eV": {"rev-vdW-DF2": -0.44, "r²SCAN+rVV10": -0.61, "optB88-vdW": -0.38, "RPBE": -0.14, "range": "0.47 eV, 120% of their mean size (0.23 eV without RPBE)", "signs": "agree"}, "rates": {"about": "By transition-state theory, at kT/h over the highest in free energy of the top and the two sides, with no tunnelling, diffusion or count of equivalent paths. Where two fragments meet, a constant is per site, and is to be multiplied by both coverages. The adsorbate's atoms vibrate harmonically on a rigid slab, with imaginary modes and those under 50 cm⁻¹ raised to that, which understates the entropy of what is loosely bound.", "°C": [200, 300, 400], "forward": {"rev-vdW-DF2_zero_point_change_to_the_top_eV": -0.09, "rev-vdW-DF2_prefactor_over_the_top_at_300_°C_per_s": "2.4e+12", "log10_rate_constant_per_s": {"rev-vdW-DF2": [6.8, 7.9, 8.6], "r²SCAN+rVV10": [7.1, 8.1, 8.8], "optB88-vdW": [7.0, 8.0, 8.7], "RPBE": [4.8, 6.2, 7.2], "range": [2.3, 1.9, 1.6], "range_without_RPBE": [0.3, 0.2, 0.2]}}, "backward": {"rev-vdW-DF2_zero_point_change_to_the_top_eV": 0.01, "rev-vdW-DF2_prefactor_over_the_top_at_300_°C_per_s": "3.1e+12", "log10_rate_constant_per_s": {"rev-vdW-DF2": [1.2, 3.2, 4.5], "r²SCAN+rVV10": [-0.3, 2.0, 3.5], "optB88-vdW": [2.0, 3.9, 5.1], "RPBE": [2.4, 4.2, 5.4], "range": [2.7, 2.2, 1.9], "range_without_RPBE": [2.3, 1.9, 1.6]}}}, "in_rev-vdW-DF2": {"apart": {"CH3C(C)OH*": "C to 3 Ru", "CH3CC*": "C to 3 Ru (×2)", "OH*": "O to 3 Ru"}, "along_the_path": {"before": {"eV_against_the_top_on_the_structures_mesh": -0.49, "parting_C2–O7_Å": 1.47, "bonded": "C to 3 Ru; C to 1 Ru; O to 1 Ru"}, "top": {"eV_against_the_top_on_the_structures_mesh": 0.0, "parting_C2–O7_Å": 2.1, "bonded": "C to 3 Ru; C to 1 Ru; O to 1 Ru"}, "after": {"eV_against_the_top_on_the_structures_mesh": -0.97, "parting_C2–O7_Å": 4.56, "bonded": "C to 3 Ru (×2); O to 3 Ru"}}, "at_the_top": {"bonds_to_the_slab_Å": {"C1–Ru(s)": [2.02, 2.04, 2.12], "C2–Ru(s)": [2.06], "O7–Ru(s)": [2.06]}, "own_bonds_Å": {"C1–C2": 1.37, "C2–C3": 1.47, "C3–H4": 1.1, "C3–H5": 1.1, "C3–H6": 1.1, "O7–H8": 0.98}, "bader_charge_e": -0.81, "bader_charges_e": {"C1": -0.47, "C2": -0.1, "C3": 0.08, "H4": 0.03, "H5": 0.04, "H6": 0.04, "O7": -0.96, "H8": 0.53}, "work_function_eV": {"clean": 5.3, "with_it": 4.75}, "d_band_centre_of_the_bonded_atoms_when_clean_eV": -1.46, "largest_move_of_a_slab_atom_Å": 0.12, "wavenumbers_cm-1": "297i 108 126 158 196 275 313 362 428 450 513 557 759 895 957 1023 1337 1396 1416 1432 2930 2990 3036 3568", "structure_Å": "C1 0.00 0.00 1.29; C2 -0.16 1.17 2.00; C3 0.15 1.71 3.33; H4 -0.29 1.10 4.13; H5 -0.19 2.75 3.43; H6 1.25 1.69 3.46; O7 -2.23 1.52 2.07; H8 -2.62 0.68 2.41; Ru(s) -1.37 -0.78 0.04; Ru(s) 0.07 1.70 0.03; Ru(s) 1.47 -0.74 0.09; Ru(s) -2.63 1.65 0.05"}}, "run_times": ["a search for a fragment's poses with the learned potential PET-MAD (72 atoms): 458 s on 16 vCPUs (AMD EPYC).", "a search for a step's saddles with the learned potential PET-MAD (72 atoms): 1,207 s on 16 vCPUs (AMD EPYC).", "rev-vdW-DF2 search for a saddle and its ends in our DFT code, with the learned potential PET-MAD choosing the steps (72 atoms): 1,012 s on 16 vCPUs (AMD EPYC).", "rev-vdW-DF2 relaxation of a slab in our DFT code (64 atoms): 29 s on 16 vCPUs (AMD EPYC).", "rev-vdW-DF2 single point on a slab in our DFT code, with a search for lower electronic states, 3 runs (64 to 72 atoms): 18 to 319 s each on 16 vCPUs (AMD EPYC).", "r²SCAN+rVV10 single point on a slab in our DFT code, with a search for lower electronic states, 2 runs (64 to 72 atoms): 115 to 212 s each on 16 vCPUs (AMD EPYC).", "optB88-vdW single point on a slab in our DFT code, with a search for lower electronic states, 2 runs (64 to 72 atoms): 35 to 110 s each on 16 vCPUs (AMD EPYC).", "RPBE single point on a slab in our DFT code, with a search for lower electronic states, 2 runs (64 to 72 atoms): 31 to 74 s each on 16 vCPUs (AMD EPYC).", "searches for saddles and their ends with a learned potential, and not DFT (72 atoms): 21 s on one shared H100.", "rev-vdW-DF2 force constants of an adsorbate by finite differences in our DFT code, 2 runs (72 atoms): 430 to 528 s each on 16 vCPUs (AMD EPYC)."]}